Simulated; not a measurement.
{"formula": "Zr6RuRh5", "space_group": "Cmmm", "property": "Mössbauer parameters", "of": {"nucleus": "99Ru"}, "method": {"name": "r²SCAN", "program": "dft", "known_error": "In our tests its isomer shifts missed 11 measured ones by 0.06 mm/s on average, of a range of 1.9."}, "notes": ["The parameters are for atoms at rest. Velocities are for the γ ray of 89.4 keV. The coupling is eQVzz, for the excited level's tabulated quadrupole moment Q of +231 mb (Stone, IAEA, INDC(NDS)-0833, 2021).", "The isomer shift is against Ru metal, from the density at the nucleus by a straight line that is fitted to the measured shifts of 11 sites. Four of those are complex ions, which we calculated in salts of our own choice. We haven't compared this nucleus's calculated couplings with measured ones."], "structure": {"cell": {"a": 4.67, "b": 14.08, "c": 6.425}, "sites": [["Zr", "4k", 0, 0, 0.2502], ["Zr", "8n", 0, 0.3332, 0.2489], ["Ru", "2b", 0.5, 0, 0], ["Rh", "2c", 0.5, 0, 0.5], ["Rh", "4i", 0, 0.1604, 0], ["Rh", "4j", 0, 0.1661, 0.5]], "relaxed_in": "r²SCAN", "starting_structure": "a calculated one from the Alexandria database"}, "values": {"sites": {"Ru": {"isomer_shift_mm_per_s": 0.01, "quadrupole_coupling_mm_per_s": -0.08, "Vzz_1e21_V_per_m2": -1.1, "asymmetry": 0.07, "Vzz_axis": "along c"}}}, "ground_state": {"method": "r²SCAN", "program": "dft", "energy_above_hull_meV_per_atom": 69, "magnetic_order": "none"}, "notes_on_the_results": {"notes": ["By Löwdin's projections, Ru's d orbitals hold 7.45 electrons, and dxy + dx²−y² − (dxz + dyz)/2 − dz² is +0.02, with z along the axis of Vzz. These counts move charge from anions to cations, so they compare only between sites with like neighbours, and to about 0.03 electron. A positive imbalance makes Vzz more positive, but uneven p orbitals, which aren't counted, often outweigh it."]}, "run_times": {"this_property": ["r²SCAN single point with electric field gradients, 2 runs (12 atoms): 17 s (432 k-points) and 24 s (900 k-points) on 16 vCPUs (Intel Xeon).", "r²SCAN single point (12 atoms, 432 k-points): 22 s on 16 vCPUs (Intel Xeon).", "Together these used 17 vCPU-minutes."]}}